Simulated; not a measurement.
{"formula": "Na2MnGe2Se6", "space_group": "I4/mcm", "property": "relaxed structure and ground state", "method": {"name": "BEEF-vdW", "program": "VASP 6.6.1", "in_general": "The crystal is relaxed with density functional theory in VASP, a plane-wave PAW code, using BEEF-vdW, a nonlocal van der Waals functional that was trained on molecules, solids and surfaces, with spin. DFT starts from a learned potential's guess (PET-MAD or PET-OMat) where that lies near the starting structure, and from the starting structure too where the guess goes far. A few collinear magnetic orders are tried wherever a moment survives, and the relaxation keeps the starting symmetry unless such an order lowers it. All this is at 0 K, for perfectly ordered crystals, without zero-point energy, spin–orbit coupling or a Hubbard U. VASP gives the energies, forces and stresses, and our own optimiser moves the atoms and the cell, with the stress corrected for the finite cutoff."}, "values": {"volume_Å3_per_atom": 28.11, "density_g_per_cm3": 3.87, "formation_energy_eV_per_atom": -0.613, "band_gap_eV": 1.15, "least_direct_gap_eV": 1.3, "magnetic_order": "antiferromagnetic", "net_spin_moment_μB_per_formula_unit": 0.0, "largest_atomic_spin_moment_μB": 4.24}, "structure": {"cell": {"a": 7.985, "c": 19.395}, "sites": [["Na", "8f", 0, 0, 0.1213], ["Mn", "4b", 0, 0.5, 0.25], ["Ge", "8g", 0, 0.5, 0.0838], ["Se", "8h", 0.1617, 0.6617, 0], ["Se", "16l", 0.1675, 0.6675, 0.341]], "relaxed_in": "BEEF-vdW", "starting_structure": "a measured one from the Crystallography Open Database", "before_relaxation": {"space_group": "I4/mcm", "cell": {"a": 7.772, "c": 19.077}, "sites": [["Na", "8f", 0, 0, 0.113], ["Mn", "4b", 0, 0.5, 0.25], ["Ge", "8g", 0, 0.5, 0.0842], ["Se", "8h", 0.1624, 0.6624, 0], ["Se", "16l", 0.1705, 0.6705, 0.3423]]}}, "measured": ["Measured at 153 K: a = 7.772 Å and c = 19.077 Å (Zhou et al., Journal of Materials Chemistry C, 2016; COD 7235124). The relaxed volume is 7.3% larger. In the measured cell, the relaxed fractional coordinates put every atom within 0.16 Å of its measured place."], "notes_on_the_results": {"notes": ["Relaxed Na₂MnGe₂Se₆: space group I4/mcm, 22 atoms in the primitive cell, 28.11 Å³ per atom, 3.87 g/cm³", "Neighbours: Na has 4 Se at 3.06 Å [NaSe₄, all to one side, with angles of 87 and 152°]. Mn has 4 Se at 2.59 Å [MnSe₄ tetrahedron, angles 94 to 118°]. Ge has 4 Se (2 at 2.39 and 2 at 2.44 Å) [GeSe₄ tetrahedron, angles 97 to 114°]. Se1 has 2 Ge at 2.44 Å (83° apart). Se2 has 1 Ge at 2.39 Å, 1 Mn at 2.59 Å (Ge–Se–Mn 81°) and 2 Na at 3.06 Å. The shortest Mn–Ge distance is 3.22 Å and Ge–Ge 3.25 Å.", "DFT ends in this structure both from the starting structure and from a learned potential's guess.", "Formation energy: −0.613 eV per atom, from bcc Na (space group Im-3m), α-Mn (space group I-43m, taken as ferrimagnetic, unlike the real metal), Ge (space group Fd-3m) and trigonal Se (space group P3_121).", "Magnetism: antiferromagnetic, with no net moment. Spins are opposed in all of the Mn–Mn pairs at 5.65 Å and in none at 7.98 Å. The spins form alternating (101) layers, 3.7 Å apart. The moments within atomic spheres, whose radii are about 0.4 of each atom's shortest bond and so grow with it, are Mn ±4.24 μB.", "No state is clearly lower than this one, of those found from seven collinear starts. On the structure relaxed from parallel spins, rougher runs with fewer k-points give the states these energies in meV per Mn, by the share of Mn–Mn pairs that are opposed: all at 5.65 Å and none at 9.70 Å, −9.3; half at 5.65 Å and half at 9.70 Å, −7.6; none at 5.65 Å and all at 9.70 Å, −7.2; half at 5.65 Å and all at 9.70 Å, −6.6; this order (all at 5.65 Å and all at 9.70 Å), −5.4; parallel, 0. With the full k-points, and relaxed only where that promised a gain, this state lies 5.0 meV per Mn below parallel spins. Relaxing this order promised next to no gain, so its structure is the one to which the parallel start relaxed. The list leaves out further states, from −6.0 up.", "Band gap (BEEF-vdW): 1.15 eV, indirect, from a point near k = (0.14, 0.14, 0) to the zone-boundary point k = (0, 0, 1). The least direct gap is 1.30 eV, at Γ. Here k is in the reciprocal axes of the conventional cell."]}, "run_times": {"this_calculation": ["VASP, BEEF-vdW single point, 14 runs (spin-polarised): from 67 s (22 atoms, 9 k-points, light settings) to 23 min (44 atoms, 16 k-points) on 32 vCPUs, summing to 85 min.", "The learned potential PET-OMat, finite-difference Hessian to precondition DFT's relaxation, 2 runs (22 atoms): 8 to 9 s each on 4 vCPUs (AMD EPYC).", "VASP, BEEF-vdW relaxation, 2 runs (22 atoms, 9 k-points, spin-polarised): 5.2 min (3 steps) and 5.3 min (5 steps) on 32 vCPUs.", "VASP, BEEF-vdW single point with band energies (22 atoms, 32 k-points, bands at 81 k-points, spin-polarised): 18 min on 32 vCPUs (AMD EPYC).", "Together these used 60 vCPU-hours."]}}